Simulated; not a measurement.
{"formula": "LaRuB4", "space_group": "Pbam", "property": "plasma frequency and Fermi velocity", "method": {"name": "r²SCAN", "program": "The DFT code and BoltzTraP2 26.3.1", "known_error": "In our tests on 28 metals, its plasma frequencies missed the measured ones by 13% in the median and were mostly too high, most of all in the magnets Fe and FeSn, at 1.7 and 2.6 times the measured."}, "notes": ["BoltzTraP2 interpolated the bands from 150 irreducible k-points. The sums over the Fermi surface are at 300 K, without spin–orbit coupling. The plasma frequency is Drude's, unscreened. All electrons are taken to have one mean free path λ, which isn't calculated. Correlations that make electrons heavier are left out."], "values": {"plasma_frequency_eV": 2.18, "rms_fermi_velocity_1e5_m_per_s": 4.16, "resistivity_times_mean_free_path_1e-16_ohm_m2": 44.3, "lowest_plasma_frequency_eV": 2.09, "highest_plasma_frequency_eV": 2.23, "resistivity_times_mean_free_path_along_best_axis_1e-16_ohm_m2": 40.6, "resistivity_times_mean_free_path_along_worst_axis_1e-16_ohm_m2": 51.6}, "structure": {"cell": {"a": 6.115, "b": 11.851, "c": 3.69}, "sites": [["La", "4g", 0.1255, 0.1508, 0], ["Ru", "4g", 0.1365, 0.4092, 0], ["B", "4h", 0.0229, 0.686, 0.5], ["B", "4h", 0.1091, 0.5444, 0.5], ["B", "4h", 0.1438, 0.9683, 0.5], ["B", "4h", 0.2217, 0.8188, 0.5]], "relaxed_in": "r²SCAN", "starting_structure": "a calculated one from the Alexandria database"}, "ground_state": {"method": "r²SCAN", "program": "dft", "energy_above_hull_meV_per_atom": 95, "magnetic_order": "none"}, "notes_on_the_results": {"notes": ["The plasma frequency is 2.23 eV along c, 2.21 along a and 2.09 along b, with a root mean square of 2.18. On their own k-mesh, these sums have 0.12 states per eV and atom at the Fermi level.", "The resistivity times λ is 40.6 × 10⁻¹⁶ Ω m² along a, 42.0 along c and 51.6 along b, with a harmonic mean of 44.3."]}, "run_times": {"this_property": ["r²SCAN single point with band energies, 3 runs (24 atoms, 180 k-points): from 14 s (bands at 150 k-points) to 23 s (bands at 320 k-points) on 16 vCPUs (AMD EPYC), summing to 54 s.", "BoltzTraP2, band interpolation and Boltzmann transport, 2 runs (24 atoms, 8 bands): 3 s (60 irreducible k-points) and 3 s (150 irreducible k-points) on 4 vCPUs (AMD EPYC).", "Together these used 15 vCPU-minutes."]}}